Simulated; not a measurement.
{"formula": "YIrH6", "space_group": "R-3m", "property": "relaxed structure and formation energy", "method": {"name": "r²SCAN", "program": "dft", "known_error": "On compounds other than oxides and halides in our tests, it missed measured formation enthalpies by 0.06 eV per atom and volumes by 1.6% on average. Its competing phases and elements may have used any of our builds. Put on one zero, their energies agreed within 0.13 meV per atom in nine of ten, but about one magnetic run in fifty ended in another state."}, "notes": ["A learned potential took the relaxation's first steps, and DFT finished it. No distortion of lower symmetry was looked for, except any that an order of spins or orbitals brings, so the crystal may be unstable against one.", "The values with spin–orbit coupling rest on a further run, with no atom moved. All the others leave it out.", "The hull is built from a list of measured and predicted phases of these elements, in the same method. Most of those were relaxed by a learned potential and then loosely by DFT, which in a few left the potential's cell as it was.", "In our tests the cohesive energies of 22 transition metals missed by 0.4 eV per atom on average, and a compound carries its elements' errors in proportion.", "The formation energy leaves out zero-point energy, which matters with so much hydrogen.", "The formation energy is relative to hcp Y (ferromagnetic in r²SCAN, unlike the real metal; the moments lower that metal by about 40 meV per Y atom), fcc Ir and H₂ molecules.", "Our list of phases has no other structure of this formula, so none was compared.", "The gap in r²SCAN is typically 20 to 30% too narrow, by our tests.", "With spin–orbit coupling a gap in r²SCAN is usually too narrow, so it needn't be nearer the real one than the gap without."], "values": {"formation_energy_eV_per_atom": -0.526, "energy_above_hull_meV_per_atom": 0, "cohesive_energy_eV_per_atom": 3.68, "band_gap_eV": 2.36, "gap_is_direct": false, "least_direct_gap_eV": 3.18, "density_g_per_cm3": 7.13, "volume_Å3_per_atom": 8.36, "magnetic_order": "none", "formation_energy_with_spin_orbit_eV_per_atom": -0.525, "band_gap_with_spin_orbit_eV": 2.1, "least_direct_gap_with_spin_orbit_eV": 2.84, "dimensions_of_bonding": 3, "is_polar": false, "nearest_neighbours_Å": {"Ir–H": 1.64, "Y–H": 2.45}, "neighbours": {"Y": "12 H at 2.45 Å and 6 Ir at 3.22 Å", "Ir": "6 H at 1.64 Å and 6 Y at 3.22 Å [IrH₆ octahedron]", "H": "1 Ir at 1.64 Å and 2 Y at 2.45 Å"}, "lowest_mixture_of_other_formulas": [{"formula": "YIrH5", "space_group": "Immm", "share_of_atoms": 0.875, "formation_energy_eV_per_atom": -0.552, "structure_is_from": "Alexandria"}, {"formula": "H2", "share_of_atoms": 0.125}], "energy_above_that_mixture_meV_per_atom": -43}, "structure": {"cell": {"a": 4.45, "c": 11.692}, "sites": [["Y", "3a", 0, 0, 0], ["Ir", "3b", 0, 0, 0.5], ["H", "18h", 0.1563, 0.8437, 0.2452]], "relaxed_in": "r²SCAN", "before_relaxation": {"source": "a calculated one, made by putting other elements into a structure from the Materials Project or the Crystallography Open Database and relaxing it with the learned potential PET-OMat", "space_group": "R-3m", "cell": {"a": 4.44, "c": 11.836}, "sites": [["Y", "3a", 0, 0, 0], ["Ir", "3b", 0, 0, 0.5], ["H", "18h", 0.1549, 0.8451, 0.2459]]}}, "notes_on_the_results": {"notes": ["Through its 12 H, Y shares edges with 6 Y and 6 Ir. Through its 6 H, Ir shares edges with 6 Y.", "The relaxed crystal is itself among the listed phases, one from Alexandria.", "No moments survive from a start with parallel spins.", "The band gap is indirect, from Γ to a point near k = (0, 0.35, 0.49). The least direct gap lies at Γ. Here k is in the reciprocal axes of the conventional cell."]}, "run_times": {"relaxation_and_ground_state": ["r²SCAN single point, 3 runs (8 atoms): from 4 s (108 k-points) to 7 s (9×9×9 k-mesh) on 4 vCPUs (Intel Xeon), summing to 16 s.", "r²SCAN relaxation (8 atoms, 162 k-points, 9 steps): 7 s on 4 vCPUs (AMD EPYC).", "r²SCAN single point with band energies, 3 runs (8 atoms, 5×5×5 k-mesh): from 5 s (bands at 42 k-points) to 7 s (bands at 102 k-points) on 4 vCPUs (Intel Xeon), summing to 17 s.", "r²SCAN+SOC single point with band energies (8 atoms, 108 k-points, bands at 11 k-points): 7 s on 4 vCPUs (Intel Xeon).", "r²SCAN+SOC single point with band energies (8 atoms, 108 k-points, with a search for the band edges over many further k-points): 4 s on 16 vCPUs (AMD EPYC).", "Together these used 4.2 vCPU-minutes."]}}